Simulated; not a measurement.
{"molecule": "CHFClI", "what": "The cross section and rate for the ionisation of chlorofluoroiodomethane by electrons, with its polarisability, in the gas", "formula": "CHClFI", "about": "Each species is calculated as one molecule in vacuum, in its lowest form found. Molecules are chosen to fill series, and some have never been made.", "method": {"structure": "The lowest form found of the neutral, a singlet, from starts that the learned potential OrbMol-v2 proposed. It was relaxed in ωB97X-D3(BJ), in PySCF.", "cross_section": "The binary-encounter-Bethe (BEB) model of Kim and Rudd (Phys. Rev. A 50, 3954), a formula with no fitted constant, on the binding and kinetic energies of Hartree–Fock orbitals from PySCF 2.15.1. Those are in def2-TZVP. The level with the largest share (92%) of the orbital that ωB97X-D3(BJ)'s ion lacks is moved to ωB97M-V's vertical ionisation energy, as is any that lies above that, and the others keep Hartree–Fock's energies, which are often too deep. The rates depend strongly on those levels, so they're rougher than the peak. It's the total over all the ions that a collision gives, but leaves out excitation followed by autoionisation. Orbitals of like energies are listed together. Atoms beyond Ne have that basis uncontracted, and SBKJC core potentials, after Huo and Kim (Chem. Phys. Lett. 319, 576). Ionisation from those cores is left out.", "on_G₀W₀'s_levels": "The same sum, on ωB97X-D3(BJ)'s orbitals in that basis, with their binding energies from PySCF's G₀W₀ (density-fitted, by analytic continuation), and with no level moved. Each estimates a band of the photoelectron spectrum, without spin–orbit coupling, though beyond about 20 eV a real band often breaks up into satellites. Levels that DFT puts deeper than 40 eV only keep DFT's energies, and are marked so. A level's make-up is Löwdin's, in the free atoms' orbitals.", "dipole_and_polarisability": "ωB97M-V without its VV10 term, in PySCF, with all electrons in x2c-TZVPPall and diffuse functions. The polarisability is the electronic part alone, from the dipole in small static fields."}, "checks_against_measurements": ["On 13 measured peak cross sections of main-group molecules (etchants, CO2 and halides of Si, Ga, Ge and Sn), BEB on Hartree–Fock's levels is off by a mean of 1.54 Å² (20.6%), and it misses the limits that were set beforehand (20% in values, 50% in their differences, and 85% of those with the right sign). Its mean signed error is -9.8%, and its largest is 3.71 Å². Its differences between related molecules are 38% off, and 10 of the 11 that are clearly not zero have the right sign. On those 13, BEB on G₀W₀'s levels is off by 22.7%, and misses the limits too. On 7 more (alcohols, oxides of nitrogen and C2H2), which are too few to judge, the two are off by 12.5% and 20.6%, or 16.1% and 19.5% with a rough value for SiMe4.", "The rates, and the cross sections away from the peak, aren't checked.", "On 240 measured photoelectron bands up to 20 eV, of 50 small closed-shell molecules with no metal (matched in order), G₀W₀ is off by a mean of 0.24 eV (1.6%) and at most 1.0 eV, which passes the limit of 3% that was set beforehand. On 58 measured first bands of closed shells, many with heavy atoms, G₀W₀ is off by a mean of 0.15 eV (1.3%) and at most 0.5 eV, which passes the limit of 3% that was set beforehand. Radicals' aren't checked.", "On 16 measured polarisabilities (of hydrides, halides, three metallocenes and OsO4), ωB97M-V is off by a mean of 0.31 Å³ (3.6%), which passes the limit of 6% that was set beforehand, as do its trends. It had no case like this one, so this counts as unchecked."], "vertical_ionisation_energy_eV": {"ωB97M-V": 9.93, "PBE0-D3(BJ)": 9.87, "r²SCAN-D4": 9.79, "B2GP-PLYP-D3(BJ)": 9.93, "CCSD(T)": 9.99}, "Hartree–Fock_orbitals_[binding_eV,kinetic_eV,electrons]": [[10.5, 14.9, 2, "moved to the ionisation energy"], [10.6, 14.5, 2], [12.2, 27.8, 2], [13.3, 26.1, 2], [14.5, 33.2, 2], [16.0, 47.0, 2], [19.2, 61.2, 2], [19.8, 70.6, 2], [20.9, 61.0, 2], [23.8, 36.0, 2], [26.6, 28.9, 2], [31.9, 22.6, 2], [45.1, 99.5, 2], [311.3, 436.4, 2], [716.6, 1013.4, 2]], "BEB_cross_section_Å²": {"10 eV": 0.0139, "12 eV": 0.644, "15 eV": 2.07, "20 eV": 4.41, "30 eV": 7.63, "50 eV": 10.2, "70 eV": 10.6, "100 eV": 10.2, "200 eV": 8.05, "500 eV": 4.71, "1000 eV": 2.85}, "its_peak": {"eV": 70, "Å²": 10.6}, "BEB_rate_coefficient_for_Maxwellian_electrons_m³_per_s": {"kT = 2 eV": {"value": 3.3e-16, "with_the_methods'_highest_and_lowest_ionisation_energies": [3.3e-16, 3.5e-16]}, "kT = 3 eV": {"value": 2.6e-15, "with_the_methods'_highest_and_lowest_ionisation_energies": [2.6e-15, 2.7e-15]}, "kT = 5 eV": {"value": 1.6e-14, "with_the_methods'_highest_and_lowest_ionisation_energies": [1.6e-14, 1.7e-14]}, "kT = 10 eV": {"value": 7.9e-14, "with_the_methods'_highest_and_lowest_ionisation_energies": [7.9e-14, 8e-14]}}, "on_G₀W₀'s_levels": {"G₀W₀_levels_[binding_eV,kinetic_eV,electrons,make-up]": [[10.3, 15.5, 4, "93% I 5p"], [11.7, 29.9, 2, "56% Cl 3p, 23% I 5p"], [12.6, 27.6, 2, "89% Cl 3p"], [13.6, 44.1, 2, "38% Cl 3p, 29% F 2p"], [14.5, 61.6, 2, "53% F 2p, 24% Cl 3p"], [17.1, 59.1, 2, "57% F 2p"], [17.6, 53.5, 2, "44% F 2p, 26% Cl 3p"], [18.8, 56.8, 2, "47% F 2p, 32% C 2p"], [21.3, 41.7, 2, "31% I 5s, 21% F 2p"], [23.3, 22.6, 2, "48% I 5s"], [27.2, 23.4, 2, "60% Cl 3s"], [38.8, 98.6, 2, "77% F 2s"], [284.9, 435.9, 2, "100% C 1s", "DFT's"], [674.8, 1012.8, 2, "100% F 1s", "DFT's"]], "BEB_cross_section_Å²": {"12 eV": 0.642, "15 eV": 2.23, "20 eV": 4.77, "30 eV": 8.31, "50 eV": 11.1, "70 eV": 11.5, "100 eV": 11.1, "200 eV": 8.73, "500 eV": 5.1, "1000 eV": 3.09}, "its_peak": {"eV": 70, "Å²": 11.5}, "BEB_rate_coefficient_for_Maxwellian_electrons_m³_per_s": {"kT = 2 eV": 3.5e-16, "kT = 3 eV": 2.8e-15, "kT = 5 eV": 1.7e-14, "kT = 10 eV": 8.6e-14}, "agreement": "Its first level, at 10.23 eV, is within 1% of ωB97M-V's vertical ionisation energy without its spin–orbit shift. Its peak is 9% above that on Hartree–Fock's levels, and its rate at kT = 3 eV is 6% above theirs."}, "in_ωB97M-V": {"dipole_moment_D": 1.15, "mean_polarisability_Å³": 9.49}, "atoms_in_ωB97X-D3(BJ)_Å": "C 0.000 0.000 0.000; H -0.149 -0.962 -0.483; F -1.204 0.554 0.274; Cl 0.894 1.044 -1.089; I 1.061 -0.337 1.812", "run_times": ["ωB97X-D3(BJ) relaxations of a neutral species, with its vibrations, and its single points in four functionals and with spin–orbit coupling, and its ions at that structure, its Hartree–Fock orbitals and its dipole in small fields, in PySCF (5 atoms): 326 s on 4 vCPUs (AMD EPYC).", "ωB97X-D3(BJ) single points of a neutral and its cation, with the neutral's Hartree–Fock orbitals and G0W0 levels, in PySCF (5 atoms): 55 s on 4 vCPUs (AMD EPYC)."]}